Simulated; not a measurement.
{"formula": "KAg2SbBr8", "space_group": "P-1", "property": "plasma frequency and Fermi velocity", "method": {"name": "r²SCAN+rVV10", "program": "The DFT code and BoltzTraP2 26.3.1", "known_error": "In our tests on 28 metals, its plasma frequencies missed the measured ones by 13% in the median and were mostly too high, most of all in the magnets Fe and FeSn, at 1.7 and 2.6 times the measured."}, "notes": ["BoltzTraP2 interpolated the bands from 842 irreducible k-points. The sums over the Fermi surface are at 300 K, without spin–orbit coupling. The plasma frequency is Drude's, unscreened. All electrons are taken to have one mean free path λ, which isn't calculated. Correlations that make electrons heavier are left out."], "caution": "The crystal's structure or ground state is in some doubt; see the notes after the results.", "values": {"plasma_frequency_eV": 1.42, "rms_fermi_velocity_1e5_m_per_s": 2.65, "resistivity_times_mean_free_path_1e-16_ohm_m2": 70.3, "lowest_plasma_frequency_eV": 0.36, "highest_plasma_frequency_eV": 2.24, "resistivity_times_mean_free_path_along_best_axis_1e-16_ohm_m2": 30.3, "resistivity_times_mean_free_path_along_worst_axis_1e-16_ohm_m2": 725}, "structure": {"cell": {"a": 6.675, "b": 6.896, "c": 8.79, "alpha": 95.79, "beta": 113.58, "gamma": 91.44}, "sites": [["K", "1a", 0, 0, 0], ["Ag", "2i", 0.3144, 0.3709, 0.78], ["Sb", "1f", 0.5, 0, 0.5], ["Br", "2i", 0.1127, 0.7961, 0.3448], ["Br", "2i", 0.2598, 0.507, 0.0409], ["Br", "2i", 0.2747, 0.3255, 0.4682], ["Br", "2i", 0.4633, -0.0412, 0.7908]], "relaxed_in": "r²SCAN+rVV10", "starting_structure": "a calculated one from the Alexandria database"}, "ground_state": {"method": "r²SCAN+rVV10", "program": "dft", "energy_above_hull_meV_per_atom": 62, "magnetic_order": "none"}, "notes_on_the_results": {"notes": ["The plasma frequency is 2.24 eV at 15° from the normal to the bc plane, 0.95 at 12° from c and 0.36 at 16° from b, with a root mean square of 1.42. On their own k-mesh, these sums have 0.34 states per eV and atom at the Fermi level.", "The resistivity times λ is 30.3 × 10⁻¹⁶ Ω m² at 15° from the normal to the bc plane, 120 at 11° from c and 725 at 16° from b, with a harmonic mean of 70.3.", "The remaining notes are on the crystal's structure and ground state.", "The crystal's relaxation moved far from the starting structure.", "In our runs, under 1% of the halogen-rich crystals that began from a measured structure were metals without moments. So the real crystal may distort, split its valences or take moments, and have a gap, though HSE06 seldom opened one in such a metal's own structure."]}, "run_times": {"this_property": ["r²SCAN+rVV10 single point with band energies, 5 runs (12 atoms, 120 k-points): from 21 s (bands at 842 k-points) to 53 s (bands at 320 k-points) on 16 vCPUs, summing to 2.5 min.", "BoltzTraP2, band interpolation and Boltzmann transport, 3 runs (12 atoms, 2 bands): from 3 s (316 irreducible k-points) to 6 s (842 irreducible k-points) on 4 vCPUs (Intel Xeon), summing to 13 s.", "Together these used 41 vCPU-minutes."]}}